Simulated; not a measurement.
{"formula": "La4SiO8", "space_group": "Pnma", "property": "point defect", "of": {"defect": "O vacancy", "site": ["O", "8d", 0.0043, 0.5148, 0.26]}, "method": {"name": "DD-RSH-CAM supercell at one k-point, with the atoms held where r²SCAN left them after a search in PBEsol, and corrected for its size", "program": "VASP 6.6.1, with our DFT code for the band gap and the permittivities, and pydefect 0.10.1 for the correction", "known_error": "Seven anion vacancies' levels were 0.2 eV from measured ones on average."}, "notes": ["In our tests on nine oxides of Zn, Cd or main-group metals, DD-RSH-CAM's gap was always wider than the measured one, by 0.7 eV on average. So this gap may be too wide, and levels may lie nearer one edge or both than is given.", "The remaining notes are on the crystal's structure and ground state.", "The gap in r²SCAN is typically 20 to 30% too narrow, by our tests."], "caution": "Some of these results are doubtful; see the notes after them.", "values": {"host_band_gap_eV": 7.06, "stable_charges": [2, 1, 0, -1, -2], "transition_levels": [{"charges": "+2/+1", "above_valence_band_eV": 4.84, "below_conduction_band_eV": 2.22}, {"charges": "+1/0", "above_valence_band_eV": 5.63, "below_conduction_band_eV": 1.43}, {"charges": "0/-1", "above_valence_band_eV": 6.03, "below_conduction_band_eV": 1.03}, {"charges": "-1/-2", "above_valence_band_eV": 6.53, "below_conduction_band_eV": 0.53}]}, "structure": {"cell": {"a": 18.127, "b": 7.642, "c": 5.795}, "sites": [["La", "4c", 0.0095, 0.25, 0.0124], ["La", "4c", 0.2185, 0.25, 0.0275], ["La", "8d", 0.1053, 0.0085, 0.514], ["Si", "4c", 0.3082, 0.25, 0.4927], ["O", "4c", 0.1166, 0.25, 0.2592], ["O", "4c", 0.1246, 0.25, 0.7688], ["O", "4c", 0.3386, 0.25, 0.7605], ["O", "4c", 0.3764, 0.25, 0.3014], ["O", "8d", 0.0043, 0.5148, 0.26], ["O", "8d", 0.2409, 0.5747, 0.9328]], "relaxed_in": "r²SCAN", "starting_structure": "a guess, made by putting other elements into another crystal's structure, and relaxing or resizing it with learned potentials"}, "ground_state": {"method": "r²SCAN", "program": "our DFT code", "energy_above_hull_meV_per_atom": 0, "magnetic_order": "none"}, "notes_on_the_results": {"notes": ["Charges from +2 to −2 were calculated, in a supercell of 104 atoms whose images lie 9.6 Å apart. There, at one mean-value k-point, away from Γ, VASP relaxed 14 defect structures with PBEsol, and then, with r²SCAN, the best at each charge that the defect held. A relaxation stops, often at its first step in the second functional, once it is predicted to gain under 4 meV more in the first or 8 meV in the second, and that gain is counted. One that runs out of steps may have up to 50 meV left. The size correction (after Kumagai and Oba) uses a static permittivity of 15.2 to 19.7 by axis. Of three sites it is on the one that is lowest at a charge of +2, by 1.01 and 2.14 eV in PBEsol. Its other charges were started only there, and on another site its levels may differ. Of the six sites that O has, only three were calculated.", "VASP then ran DD-RSH-CAM on five of the defect's structures and on the perfect cell, with the atoms held. Those are the states that were stable in r²SCAN or might become so, and the hybrid hasn't tested any other charge. The valence-band top is the perfect cell's highest level, moved by r²SCAN's step from its k-point to the true top, and the gap of 7.1 eV is DD-RSH-CAM's by our DFT code. DD-RSH-CAM's share of exact exchange falls from 100% at short range to 26% at long range, which is the inverse of the crystal's electronic permittivity, and is half way between at 0.3 Å.", "As the Fermi level rises through the gap, the defect's charge goes from +2 to +1, then 0, then −1, then −2. (+2/+1) lies 4.84 eV above the valence-band top and 2.22 eV below the conduction-band bottom. (+1/0) lies 5.63 eV above the valence-band top and 1.43 eV below the conduction-band bottom. (0/−1) lies 6.03 eV above the valence-band top and 1.03 eV below the conduction-band bottom. (−1/−2) lies 6.53 eV above the valence-band top and 0.53 eV below the conduction-band bottom.", "Counting from the valence-band top, the study from r²SCAN's energies, in HSE06's gap of 5.7 eV, has (+2/+1) at 3.81 eV; (+1/0) at 4.68 eV; (0/−1) at 4.86 eV; (−1/−2) at 5.41 eV. That puts (+2/+1) 1.89 eV, (+1/0) 1.02 eV, (0/−1) 0.84 eV and (−1/−2) 0.29 eV below HSE06's conduction-band bottom.", "At a charge of +2, its 4 nearest La (at first 2.36 to 2.48 Å away) move by 0.2 to 0.4 Å outwards, and its 2 nearest O (at first 2.80 to 2.87 Å away) move about 0.3 Å inwards. At a charge of +1, with one unpaired electron and 77% of the atoms' spin on four La, its 4 nearest La (at first 2.36 to 2.48 Å away) move about 0.15 Å outwards, and its 2 nearest O (at first 2.80 to 2.87 Å away) move about 0.15 Å inwards. At a charge of 0, its 4 nearest La (at first 2.36 to 2.48 Å away) move about 0.05 Å outwards, and its 2 nearest O (at first 2.80 to 2.87 Å away) move about 0.05 Å inwards. At a charge of −1, with one unpaired electron and 56% of the atoms' spin on three La and one O, its 4 nearest La (at first 2.36 to 2.48 Å away) move by under 0.05 Å on average, and its 2 nearest O (at first 2.80 to 2.87 Å away) move about 0.05 Å outwards. At a charge of −2, its 4 nearest La (at first 2.36 to 2.48 Å away) move by under 0.05 Å on average, and its 2 nearest O (at first 2.80 to 2.87 Å away) move by under 0.05 Å on average.", "Much of the conduction-band bottom lies on La, whose 4f levels r²SCAN misplaces, so the defect's levels are less sure than usual.", "In r²SCAN another spin lay about as low at a charge of 0 and −1. The hybrid wasn't run with that spin, so such a charge may be more stable than it seems here."]}, "run_times": {"this_property": ["Our DFT code, r²SCAN DFPT permittivity and Born charges with their ground state (52 atoms, 12 k-points, further k-points of its own for the field's response): 57 s on 16 vCPUs (AMD EPYC).", "Our DFT code, RPA@r²SCAN dielectric matrix at one q-point with its ground state (52 atoms, 2 k-points, 3,349 empty bands, 100 eV screening cutoff): 6.5 min on 16 vCPUs (Intel Xeon).", "Our DFT code, DD-RSH-CAM single point (52 atoms, 8 k-points): 4.5 min on 32 vCPUs (Intel Xeon).", "Our DFT code, DD-RSH-CAM's screened stand-in single point with band energies (52 atoms, 8 k-points, bands at 2 k-points): 8.8 min on 32 vCPUs (Intel Xeon).", "Our DFT code, r²SCAN single point (52 atoms, 12 k-points): 14 s on 4 vCPUs (AMD EPYC).", "Our DFT code, HSE06 single point with band energies (52 atoms, 8 k-points, bands at 2 k-points): 5.4 min on 32 vCPUs (AMD EPYC).", "Our DFT code, r²SCAN single point with band energies (52 atoms, 30 k-points, bands at 4 k-points): 11 s on 16 vCPUs (AMD EPYC).", "Our DFT code, r²SCAN DFPT Γ-point phonons, permittivity and Born charges with their ground state (52 atoms, 12 k-points, further k-points of its own for the field's response): 3.9 min on 16 vCPUs (Intel Xeon).", "pydefect, finite-size charge corrections, 20 runs: 2 to 6 s each on 4 vCPUs, summing to 55 s.", "Its runs, timed or not, include those on the perfect crystal, and the semilocal search for the defect's structures."]}}